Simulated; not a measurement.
{"formula": "Ba2BiV2O7(PO4)", "space_group": "P2_1/c", "property": "refractive index and optical absorption", "method": {"name": "r²SCAN by independent particles, moved to HSE06's gap, without excitons, local fields, phonons or spin–orbit coupling", "program": "dft", "known_error": "In our tests on 54 crystals with direct gaps over 1.2 eV, it missed the refractive index measured below the gap by 3% on average, while Abbe numbers were about a quarter too high, and absorption near the edge was often only half the measured."}, "notes": ["If p, d or f levels of Bi form a band edge, spin–orbit coupling mixes them, which can brighten a weak or forbidden transition, though not one that parity forbids, and can shrink the spread between polarisations.", "The onsets share the error of HSE06's gap. In our tests on 35 oxides of early transition metals to which it gave over 4 eV, HSE06's gap was always wider than the measured one, mostly an edge of absorption, by 1.0 eV on average.", "Coordinates of k are in the reciprocal axes of the conventional cell.", "The remaining notes are on the crystal's structure and ground state.", "With spin–orbit coupling a gap in r²SCAN is usually too narrow, so it needn't be nearer the real one than the gap without."], "caution": "Some of these results are doubtful; see the notes after them.", "values": {"refractive_index_at_long_wavelengths": 1.98, "electronic_permittivity": 3.91, "refractive_index_at_589_nm": 2.03, "refractive_index_at_589_nm_by_polarisation": {"along b": 1.97, "along c": 2.03, "perpendicular to the bc plane": 2.07}, "birefringence_at_long_wavelengths": 0.092, "birefringence_at_589_nm": 0.106, "abbe_number": 28, "onset_of_direct_absorption_at_1_per_μm_eV": 4.62, "onset_above_band_gap_eV": 0.07, "onset_of_direct_absorption_at_10_per_μm_eV": 4.74, "direct_absorption_at_589_nm_per_μm": 0, "efficiency_of_an_ideal_solar_cell_0.5_μm_thick_by_direct_absorption_percent": 0.0}, "structure": {"cell": {"a": 12.272, "b": 7.726, "c": 10.928, "beta": 103.06}, "sites": [["Ba", "4e", 0.0538, 0.2473, 0.3891], ["Ba", "4e", 0.2784, 0.732, 0.9454], ["Bi", "4e", 0.4966, 0.5007, 0.72], ["V", "4e", 0.1843, 0.0175, 0.174], ["V", "4e", 0.1879, 0.02, 0.6708], ["P", "4e", 0.4053, 0.246, 0.4779], ["O", "4e", 0.1103, 0.5582, 0.7728], ["O", "4e", 0.1149, 0.5596, 0.0355], ["O", "4e", 0.1219, 0.5565, 0.533], ["O", "4e", 0.1274, 0.5554, 0.2812], ["O", "4e", 0.1694, 0.2488, 0.1674], ["O", "4e", 0.3013, 0.1362, 0.4502], ["O", "4e", 0.3158, 0.569, 0.7167], ["O", "4e", 0.3207, 0.5606, 0.1954], ["O", "4e", 0.3835, 0.0579, 0.9791], ["O", "4e", 0.4796, 0.2161, 0.378], ["O", "4e", 0.4846, 0.2037, 0.6103]], "relaxed_in": "r²SCAN", "starting_structure": "a calculated one from the Materials Project"}, "ground_state": {"method": "r²SCAN", "program": "dft", "energy_above_hull_meV_per_atom": 7, "magnetic_order": "none"}, "notes_on_the_results": {"notes": ["Every transition is moved up by 1.06 eV, which makes the least direct gap 4.56 eV, as in HSE06. That is also its band gap, to within 0.02 eV.", "The transition across r²SCAN's least direct gap, at a point near k = (0.47, 0.3, 0), is weak: its Kane energy 2|p|²/m is 0.01 eV, as a mean over polarisations. The first transition at that point whose mean Kane energy is 1 eV or more lies 0.78 eV higher.", "Some polarisation reaches 1 per μm at 4.60 eV, and at 4.74 eV all of them do, a spread of 0.15 eV. The first polarisation lies nearly perpendicular to the bc plane and the last along b, 90° apart.", "Up to 12 eV, the mean ε₂, smoothed by 0.1 eV, has peaks of 3.2 at 5.4 eV, 3.9 at 6.2 eV, 4.6 at 7.9 eV and 3.9 at 9.8 eV.", "Spin–orbit coupling, which is left out, narrows the least direct gap by 0.29 eV, and may move the onsets by as much.", "The remaining notes are on the crystal's structure and ground state.", "The ground state's band edges weren't searched for again with spin–orbit coupling, so its gap with that may be too wide.", "Without spin–orbit coupling, a wide gap in r²SCAN of an oxide of Bi is typically within about 10% of the measured edge of absorption."]}, "run_times": {"this_property": ["HSE06 single point with band energies (68 atoms, 9 k-points, bands at 10 k-points): 3.8 min on 32 vCPUs (Intel Xeon).", "r²SCAN single point with independent-particle optics (68 atoms, 18 k-points, 554 bands, k·p interpolation between the k-points): 2.1 min on 16 vCPUs (AMD EPYC).", "r²SCAN single point with independent-particle optics (68 atoms, 18 k-points, 1 k-point for the optics, 199 empty bands): 46 s on 16 vCPUs (AMD EPYC).", "Together these used 2.8 vCPU-hours."]}}